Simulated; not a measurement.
{"formula": "Ga4Bi", "space_group": "Imma", "property": "electric field gradients and quadrupole couplings", "method": {"name": "r²SCAN", "program": "dft", "known_error": "In our tests on 74 crystals, 83 quadrupole couplings of various elements lay typically 10% from the measured ones, and within 25% four times in five, though small ones can be far off."}, "notes": ["The gradients are for atoms at rest. Vzz is the tensor's principal value of largest size. A coupling is the size of eQVzz/h, for the isotope's tabulated quadrupole moment Q (Stone, IAEA, INDC(NDS)-0833, 2021, and for Bi arXiv:2503.19488). A site's number counts its element's sites in the structure's order. The gradients are calculated with harder PAW data than usual, which can change the gradients at elements other than Bi by about a tenth.", "Spin–orbit coupling is left out, which can move the gradients at and beside Bi. In our tests it moved some heavy elements' by next to nothing, and Bi's in Bi₂Se₃ by over half."], "caution": "Some of these results are doubtful; see the notes after them.", "structure": {"cell": {"a": 3.768, "b": 7.859, "c": 14.29}, "sites": [["Ga", "4a", 0, 0, 0], ["Ga", "4e", 0, 0.25, 0.4268], ["Ga", "8h", 0, 0.0704, 0.1824], ["Bi", "4e", 0, 0.25, 0.628]], "relaxed_in": "r²SCAN", "starting_structure": "a calculated one from the Alexandria database"}, "values": {"sites": {"Ga1": {"Vzz_1e21_V_per_m2": -6.82, "asymmetry": 0.19, "isotope": "69Ga", "quadrupole_coupling_size_MHz": 28.2, "highest_NQR_line_MHz": 14.2}, "Ga2": {"Vzz_1e21_V_per_m2": -2.88, "asymmetry": 0.49, "isotope": "69Ga", "quadrupole_coupling_size_MHz": 11.9, "highest_NQR_line_MHz": 6.19}, "Ga3": {"Vzz_1e21_V_per_m2": -3.28, "asymmetry": 0.81, "isotope": "69Ga", "quadrupole_coupling_size_MHz": 13.6, "highest_NQR_line_MHz": 7.5}, "Bi": {"Vzz_1e21_V_per_m2": -10.9, "asymmetry": 0.48, "Vzz_axis": "along c (towards a neighbouring Ga)", "isotope": "209Bi", "quadrupole_coupling_size_MHz": 111, "highest_NQR_line_MHz": 18.2}}}, "ground_state": {"method": "r²SCAN", "program": "dft", "energy_above_hull_meV_per_atom": 162, "magnetic_order": "none"}, "notes_on_the_results": {"notes": ["At Bi, a coarser mesh of k-points changes the gradient by 8%.", "By Löwdin's projections, Bi's p orbital along the axis of Vzz holds 0.96 electrons, and the two across it 0.93 each on average. These counts move charge from anions to cations, so they compare only between sites with like neighbours, and to about 0.03 electron. In our tests an imbalance of under 0.2 electron followed the gradient poorly.", "At Ga1, Ga2 and Ga3, a coarser mesh of k-points may change the gradient by up to a quarter, or by 0.04 × 10²¹ V/m² where it is small.", "Where the asymmetry is near 1, Vzz's sign and axis say little."]}, "run_times": {"this_property": ["r²SCAN single point with electric field gradients, 2 runs (10 atoms, 800 eV cutoff): 55 s (1,080 k-points) and 1.9 min (2,160 k-points) on 16 vCPUs (AMD EPYC).", "r²SCAN single point (10 atoms, 540 k-points): 14 s on 16 vCPUs (AMD EPYC).", "Together these used 49 vCPU-minutes."]}}